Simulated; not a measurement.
{"series": "Capture at the (+2/+1) level of defects on a site of N in cubic BN", "what_changes": "the atom that is put in", "about": "These values are gathered from the members' own records, and the series may have further members that aren't given here. A pair of members is compared in the methods that have both. The methods disagree on it if two put it in opposite orders, each by more than any stated margin, and it's otherwise too close to tell if one is within that margin. Signs are counted likewise. A percentage is null where the mean size is within the margin. Agreement between methods doesn't show that they're right.", "quantities": [{"quantity": "the level above the valence band, in eV", "methods_and_checks": ["DFT, in supercells of 120 to 224 sites, with the screened hybrid HSE06, r²SCAN with 1/ε∞ of exact exchange (DD-r²SCAN), the middle-range hybrid HISS and plain r²SCAN. Each has its own band edges and its own curves, along the line between the two charges' minima. A small v is a vacancy. HSE06's levels passed their lab check, missing 55 measured ones, mostly in Si, Ge and GaN, by 0.13 eV on average (10% of the gap), while HISS's and r²SCAN's failed it. HSE06's differences within a host missed by 0.14 eV, nearly their own mean size, its only three in oxides were about 0.4 eV too shallow, and no gate oxide or silicon nitride was checked."], "members": [{"member": "v_N", "HSE06": 0.64, "DD-r²SCAN": 1.14, "HISS": 1.21, "r²SCAN": 0.11}, {"member": "B_N", "note": "Its own record has further notes. It's outside the gap in r²SCAN.", "HSE06": 0.34, "DD-r²SCAN": 0.64, "HISS": 0.64, "r²SCAN": -0.11}], "agreement": {"margin": 0.03, "all methods": {"on_each_member's_sign": {"agree": 1, "disagree": 1}, "on_each_pair's_order": {"agree": 1, "disagree": 0}}, "DD-r²SCAN against HSE06": {"on_each_member's_sign": {"agree": 2, "disagree": 0}, "on_each_pair's_order": {"agree": 1, "disagree": 0}, "mean_difference": 0.4, "mean_absolute_difference_as_percent_of_the_mean_size": 81.6, "mean_absolute_difference_in_changes_between_members_as_percent_of_their_mean_size": 66.7}, "HISS against HSE06": {"on_each_member's_sign": {"agree": 2, "disagree": 0}, "on_each_pair's_order": {"agree": 1, "disagree": 0}, "mean_difference": 0.435, "mean_absolute_difference_as_percent_of_the_mean_size": 88.8, "mean_absolute_difference_in_changes_between_members_as_percent_of_their_mean_size": 90.0}, "r²SCAN against HSE06": {"on_each_member's_sign": {"agree": 1, "disagree": 1}, "on_each_pair's_order": {"agree": 1, "disagree": 0}, "mean_difference": -0.49, "mean_absolute_difference_as_percent_of_the_mean_size": 100.0, "mean_absolute_difference_in_changes_between_members_as_percent_of_their_mean_size": 26.7}}}, {"quantity": "the mean of the two charges' relaxation energies, in eV", "methods_and_checks": ["DFT, in supercells of 120 to 224 sites, with the screened hybrid HSE06, r²SCAN with 1/ε∞ of exact exchange (DD-r²SCAN), the middle-range hybrid HISS and plain r²SCAN. Each has its own band edges and its own curves, along the line between the two charges' minima. A small v is a vacancy. These missed their lab check: 20 in HSE06, mostly in GaN, were too large by 0.17 eV on average (53% of their mean), as an offset and not a factor, though changes within a host were good to 28%."], "members": [{"member": "v_N", "HSE06": 1.06, "DD-r²SCAN": 1.08, "HISS": 1.13, "r²SCAN": 0.97}, {"member": "B_N", "note": "Its own record has further notes.", "HSE06": 0.85, "DD-r²SCAN": 0.91, "HISS": 1.09, "r²SCAN": 0.61}], "agreement": {"margin": 0.03, "all methods": {"on_each_member's_sign": {"agree": 2, "disagree": 0}, "on_each_pair's_order": {"agree": 1, "disagree": 0}}, "DD-r²SCAN against HSE06": {"on_each_member's_sign": {"agree": 2, "disagree": 0}, "on_each_pair's_order": {"agree": 1, "disagree": 0}, "mean_difference": 0.04, "mean_absolute_difference_as_percent_of_the_mean_size": 4.2, "mean_absolute_difference_in_changes_between_members_as_percent_of_their_mean_size": 19.0}, "HISS against HSE06": {"on_each_member's_sign": {"agree": 2, "disagree": 0}, "on_each_pair's_order": {"agree": 1, "disagree": 0}, "mean_difference": 0.155, "mean_absolute_difference_as_percent_of_the_mean_size": 16.2, "mean_absolute_difference_in_changes_between_members_as_percent_of_their_mean_size": 81.0}, "r²SCAN against HSE06": {"on_each_member's_sign": {"agree": 2, "disagree": 0}, "on_each_pair's_order": {"agree": 1, "disagree": 0}, "mean_difference": -0.165, "mean_absolute_difference_as_percent_of_the_mean_size": 17.3, "mean_absolute_difference_in_changes_between_members_as_percent_of_their_mean_size": 71.4}}}, {"quantity": "the classical barrier to capturing a hole, in eV, where the level is in the gap and the curves give one under 2.5", "methods_and_checks": ["DFT, in supercells of 120 to 224 sites, with the screened hybrid HSE06, r²SCAN with 1/ε∞ of exact exchange (DD-r²SCAN), the middle-range hybrid HISS and plain r²SCAN. Each has its own band edges and its own curves, along the line between the two charges' minima. A small v is a vacancy. These missed their lab check: half of 16 in HSE06 were 0.12 to 2.3 eV where the measured activation energy is under 0.09, so a high one doesn't show that the real capture is slow."], "members": [{"member": "v_N", "HSE06": 0.05, "DD-r²SCAN": 0.0, "HISS": 0.0}, {"member": "B_N", "note": "Its own record has further notes.", "HSE06": 0.08, "DD-r²SCAN": 0.01, "HISS": 0.04}]}]}